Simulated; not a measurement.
{"formula": "MgNiSn3", "space_group": "Cmmm", "property": "optical response and colour of a metal", "method": {"name": "r²SCAN", "program": "dft", "known_error": "In our tests on 21 metals, its reflectance near 633 nm missed the measured one by 4 percentage points in the median, but by 19 to 28 in copper, TiN and AuAl₂, and in an earlier test by 38 in VN."}, "notes": ["The spectrum is that of independent particles, without local fields or spin–orbit coupling. The free electrons' damping isn't calculated, but taken as 0.1 eV. The transitions between bands are smeared by 0.1 eV, and their lifetimes, which would smooth peaks and dips, are left out.", "A reflectance is a flat surface's at normal incidence, and the colour is that of its mirror reflection in daylight. They and ε are means over polarisations. The film is free-standing and has that mean ε, and the sunlight is AM1.5G. The sphere is far smaller than the wavelength, and a value for a range is a mean over photon energy. The dip is the lowest clear local minimum from 390 to 750 nm, and its place is only rough.", "The lowest plasmon is taken as the first energy at which ε₁ rises through zero with an ε₂ under 2, or under 5 if that zero is sharp. The strongest peak of energy loss can lie far higher. Over 8 eV ε₁ often grazes zero, so the plasmon can be many eV wide, and another zero could have counted. Its energy hasn't been tested against measurement.", "The remaining notes are on the crystal's structure and ground state.", "r²SCAN puts grey tin, the reference for Sn, about 0.1 eV per atom too far below white tin, the metal (against the real difference in Mehl et al., arXiv:2010.07168). So a metal's formation energy can be about 0.1 eV too high for each Sn atom, as our fit to measured intermetallics also finds, with a wide scatter. That changes its energy above the hull only where elemental Sn is a competing phase."], "values": {"unscreened_plasma_energy_of_free_electrons_eV": 4.72, "least_unscreened_plasma_energy_over_polarisations_eV": 3.24, "polarisation_of_plasmon_and_onset": "along c", "lowest_plasmon_eV": 13.54, "interband_onset_eV": null, "reflectance_percent": {"450 nm": 57, "550 nm": 60, "633 nm": 60, "650 nm": 61}, "permittivity_at_633_nm": {"ε1": -6.1, "ε2": 24}, "dip_in_reflectance": {"wavelength_nm": 460, "reflectance_percent": 57}, "interband_ε2": {"0.5 eV": 69, "0.75 eV": 43, "1 eV": 36, "1.25 eV": 33, "1.5 eV": 31, "2 eV": 24, "3 eV": 17, "5 eV": 5.5}, "plasmonic_quality_−ε1/ε2_at_633_nm": 0.25, "colour_CIELAB": {"L*": 82, "a*": -1, "b*": 3, "C*": 3}, "sunlight_absorbed_by_an_opaque_piece_percent": 36, "daylight_through_a_10_nm_film_percent": 20, "width_of_hyperbolic_range_eV": 0.0, "absorption_of_a_small_sphere_in_water_um2_per_um3": {"400 to 700 nm": 13, "700 to 1350 nm": 4.8}, "mean_interband_ε2_from_800_to_2500_nm": 40}, "structure": {"cell": {"a": 4.366, "b": 24.291, "c": 4.364}, "sites": [["Mg", "4i", 0, 0.16, 0], ["Ni", "4j", 0, 0.3872, 0.5], ["Sn", "4i", 0, 0.4404, 0], ["Sn", "4j", 0, 0.0601, 0.5], ["Sn", "4j", 0, 0.2868, 0.5]], "relaxed_in": "r²SCAN", "starting_structure": "a guess, made by putting other elements into a known structure and scaling its cell"}, "ground_state": {"method": "r²SCAN", "program": "dft", "energy_above_hull_meV_per_atom": 171, "magnetic_order": "none"}, "notes_on_the_results": {"notes": ["The free electrons' plasma energy is 4.72 eV (5.0 along a, 3.2 along b and 5.6 along c). The plasmon is given for light polarised along c, where the crystal conducts best. That polarisation's ε₁ first rises through zero at 3.04 eV, but with an ε₂ of 14 that is too damped to count as a plasmon. The lowest zero that is sharp, or has little loss, is the plasmon at 13.54 eV.", "For light polarised along c, the ε₂ of the transitions between bands is already over 1 at 0.3 eV, the lowest energy that is looked at, so no onset is given. A clear window, in which it stays under 1 just above the plasmon, is looked for only where the plasmon lies under 5 eV.", "At 633 nm, by axis, ε is −1.9 + 22i along a, −13 + 34i along b and −3.5 + 17i along c. Depending on the polarisation, it reflects 57% along a, 69% along b and 55% along c, a contrast of 14 points.", "The absorption of a small sphere of it in water has no strong, clear peak between 0.5 and 5 eV, but rises to 82 μm² per μm³ by 5 eV. The sphere's plasmon needs ε₁ near −3.5 and a small ε₂.", "From 0.55 eV to 1.41 eV, ε₁ is negative for one polarisation and positive for another, and that is the widest of several such stretches. But to count as hyperbolic it has to be larger in size than ε₂ in both, and no such range is 0.05 eV wide. Within that stretch it comes nearest at 0.88 eV, where ε is −32 + 41i along a, 18 + 57i along b and −35 + 25i along c."]}, "run_times": {"this_property": ["r²SCAN single point with independent-particle optics (10 atoms, 256 k-points, 128-point k-mesh for the optics, 148 bands, k·p interpolation between the k-points): 2.1 min on 4 vCPUs (AMD EPYC)."]}}